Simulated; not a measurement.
{"formula": "MgMoO4", "space_group": "P2/c", "property": "relaxed structure and ground state", "method": {"name": "r²SCAN+D4", "program": "dft", "in_general": "The crystal is relaxed with density functional theory in a plane-wave PAW code, using r²SCAN+D4, with spin. That is r²SCAN, a meta-GGA functional, with the D4 correction for dispersion forces. DFT starts from a learned potential's guess (PET-MAD or PET-OMat) where that lies near the starting structure, and from the starting structure too where the guess goes far. A few collinear magnetic orders are tried wherever a moment survives, and the relaxation keeps the starting symmetry unless such an order lowers it. All this is at 0 K, for perfectly ordered crystals, without zero-point energy, spin–orbit coupling or a Hubbard U. D4 adds an attraction between pairs of atoms, whose strength goes by their elements, their numbers of neighbours and their estimated charges, and a term for triples. For many elements the pairs' strength can change abruptly with the number of neighbours, which put steps of up to 40 meV per atom in the energies of their measured crystals as we scaled the cells. Such steps turned up with Be, Na, Mg, K, Ca, Cr, Mn, Fe, Co, Ni, Rb, Sr, Tc, Ru, Pd, In, Sn, Cs, Ba, Eu, Re, Os, Tl and Pb, though seldom with some of them. Smaller ones, of up to about 7 meV per atom, also turned up with some of the other elements, most often Mo and W.", "caveats": ["This is the dense wolframite form. The usual form is in C2/m, and is calculated apart."]}, "notes": ["The dispersion term of r²SCAN+D4 can change abruptly with an atom's number of neighbours. As we scaled measured crystals' cells, this put steps of up to 29 meV per atom in the energies of some with Mg. We didn't check this crystal or its elements' references for such a step. One could make its cell and energy wrong."], "structure": {"cell": {"a": 4.676, "b": 5.679, "c": 4.873, "beta": 89.94}, "sites": [["Mg", "2e", 0, 0.1765, 0.25], ["Mo", "2f", 0.5, 0.6898, 0.25], ["O", "4g", 0.2435, 0.1208, 0.5971], ["O", "4g", 0.2829, 0.3934, 0.0595]], "relaxed_in": "r²SCAN+D4", "starting_structure": "a calculated one from the Materials Cloud three-dimensional crystals database, as copied in the data set Massive Atomic Diversity", "before_relaxation": {"space_group": "P2/c", "cell": {"a": 4.697, "b": 5.69, "c": 4.884, "beta": 90.06}, "sites": [["Mg", "2e", 0, 0.1768, 0.25], ["Mo", "2f", 0.5, 0.6878, 0.25], ["O", "4g", 0.2428, 0.1214, 0.599], ["O", "4g", 0.2844, 0.3942, 0.0609]]}}, "values": {"volume_Å3_per_atom": 10.79, "density_g_per_cm3": 4.73, "formation_energy_eV_per_atom": -2.534, "band_gap_eV": 2.91, "least_direct_gap_eV": 2.97, "magnetic_order": "none"}, "notes_on_the_results": {"notes": ["Relaxed MgMoO₄: space group P2/c, 12 atoms in the primitive cell, 10.79 Å³ per atom, 4.73 g/cm³", "Neighbours: Mg has 6 O (2 at 2.03, 2 at 2.06 and 2 at 2.17 Å) [MgO₆ octahedron, angles 78 to 105°]. Mo has 6 O (2 at 1.78, 2 at 1.88 and 2 at 2.17 Å) [MoO₆ octahedron, uneven bonds, angles 73 to 105°]. O1 has 1 Mo at 1.78 Å and 2 Mg at 2.06 and 2.17 Å. O2 has 2 Mo at 1.88 and 2.17 Å and 1 Mg at 2.03 Å. The shortest Mg–Mg distance is 3.16 Å, Mo–Mo 3.25 Å and Mg–Mo 3.46 Å.", "Formation energy: −2.534 eV per atom, from hcp Mg (space group P6_3/mmc), bcc Mo (space group Im-3m) and O₂ molecules.", "Magnetism: no moments survive from a start with parallel spins.", "Band gap (r²SCAN+D4): 2.91 eV, indirect, from the zone-boundary point k = (0.5, 0, 0) to the zone-boundary point k = (0, 0.5, 0). The least direct gap is 2.97 eV, at the zone-boundary point k = (0, 0.5, 0). Here k is in the reciprocal axes of the conventional cell."]}, "run_times": {"this_calculation": ["r²SCAN+D4 single point, 2 runs (12 atoms): 18 s (72 k-points, spin-polarised) and 18 s (300 k-points) on 4 vCPUs (Intel Xeon).", "r²SCAN+D4 relaxation (12 atoms, 72 k-points, 7 steps): 24 s on 4 vCPUs (Intel Xeon).", "r²SCAN+D4 single point with band energies (12 atoms, 72 k-points, bands at 163 k-points): 7 s on 16 vCPUs (AMD EPYC).", "r²SCAN+D4 single point with band energies (12 atoms, 72 k-points, bands at 21 k-points): 8 s on 4 vCPUs (Intel Xeon).", "Together these used 6.4 vCPU-minutes."]}}